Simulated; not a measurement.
{"formula": "Ti4Nb2In3C3", "space_group": "C2/c", "property": "relaxed structure and formation energy", "method": {"name": "r²SCAN", "program": "dft", "known_error": "On alloys and other crystals with few anions or none in our tests, it missed measured formation enthalpies by 0.05 eV per atom and volumes by 1.5% on average. Its competing phases and elements may have used any of our builds. Put on one zero, their energies agreed within 0.13 meV per atom in nine of ten, but about one magnetic run in fifty ended in another state."}, "notes": ["A learned potential took the relaxation's first steps, and DFT finished it. No distortion of lower symmetry was looked for, except any that an order of spins or orbitals brings, so the crystal may be unstable against one.", "The hull is built from a list of measured and predicted phases of these elements, in the same method. Most of those were relaxed by a learned potential and then loosely by DFT, which in a few left the potential's cell as it was.", "In our tests the cohesive energies of 22 transition metals missed by 0.4 eV per atom on average, and a compound carries its elements' errors in proportion.", "The states at the Fermi level are averaged over about 0.1 eV.", "A label such as Ti1 counts that element's sites, in the structure's order.", "The formation energy is relative to ω-Ti (lower in r²SCAN than its usual form), bcc Nb, tetragonal In and graphite.", "Our list of phases has no other structure of this formula, so none was compared."], "structure": {"cell": {"a": 9.468, "b": 5.469, "c": 14.515, "beta": 102.54}, "sites": [["Ti", "8f", 0.1098, 0.0811, 0.0795], ["Ti", "8f", 0.2225, 0.0846, 0.4204], ["Nb", "8f", 0.0575, 0.4158, 0.9194], ["In", "4e", 0, 0.9205, 0.25], ["In", "8f", 0.1686, 0.4142, 0.2497], ["C", "4c", 0.25, 0.25, 0], ["C", "8f", 0.0844, 0.2465, 0.5]], "relaxed_in": "r²SCAN", "before_relaxation": {"source": "a calculated one from the Open Quantum Materials Database", "space_group": "C2/c", "cell": {"a": 9.509, "b": 5.492, "c": 14.563, "beta": 102.58}, "sites": [["Ti", "8f", 0.1097, 0.0813, 0.0793], ["Ti", "8f", 0.2226, 0.0845, 0.4207], ["Nb", "8f", 0.0576, 0.4157, 0.9193], ["In", "4e", 0, 0.9213, 0.25], ["In", "8f", 0.1691, 0.4138, 0.2496], ["C", "4c", 0.25, 0.25, 0], ["C", "8f", 0.0843, 0.2468, 0.5]]}}, "values": {"formation_energy_eV_per_atom": -0.715, "energy_above_hull_meV_per_atom": 4, "cohesive_energy_eV_per_atom": 5.85, "band_gap_eV": 0.0, "states_at_fermi_level_per_eV_per_atom": 0.43, "unenhanced_sommerfeld_coefficient_mJ_per_K2_per_mol_of_atoms": 1.02, "density_g_per_cm3": 6.86, "volume_Å3_per_atom": 15.29, "magnetic_order": "none", "dimensions_of_bonding": 3, "is_polar": false, "nearest_neighbours_Å": {"Ti–C": 2.12, "Nb–C": 2.14, "Ti–In": 3.02}, "neighbours": {"Ti1 and Ti2": "3 C at 2.12 to 2.15 Å, 5 Ti at 2.89 to 3.18 Å, 4 Nb at 2.91 to 3.18 Å and 3 In at 3.02 Å", "Nb": "3 C (1 at 2.14 and 2 at 2.17 Å), 8 Ti (2 at 2.91, 4 at 3.15 and 2 at 3.18 Å), 1 Nb at 2.93 Å and 3 In (1 at 3.02 and 2 at 3.03 Å)", "In1 and In2": "4 Ti at 3.02 Å, 2 Nb at 3.02 to 3.03 Å and 6 In at 3.14 to 3.20 Å [anticuboctahedron]", "C1": "2 Nb at 2.14 Å and 4 Ti at 2.15 Å [CNb₂Ti₄ octahedron, angles 85 to 95°]", "C2": "4 Ti (2 at 2.12 and 2 at 2.15 Å) and 2 Nb at 2.17 Å [CTi₄Nb₂ octahedron, angles 85 to 95°]"}, "lowest_mixture_of_other_formulas": [{"formula": "Ti3NbIn2C2", "space_group": "P3m1", "share_of_atoms": 0.667, "formation_energy_eV_per_atom": -0.739, "structure_is_from": "OQMD"}, {"formula": "TiNbInC", "space_group": "P-6m2", "share_of_atoms": 0.333, "formation_energy_eV_per_atom": -0.682, "structure_is_from": "OQMD"}], "energy_above_that_mixture_meV_per_atom": 4}, "notes_on_the_results": {"notes": ["Through its 3 C, each Ti shares edges with 2 Ti and 1 Nb, and corners with 5 Ti (Ti–C–Ti 95 to 180°) and 4 Nb. Through its 3 C, Nb shares edges with 2 Ti and 1 Nb, and corners with 8 Ti and 1 Nb (Nb–C–Nb 180°). That count leaves out In.", "The relaxed crystal is itself among the listed phases, one from OQMD.", "No lower state came from starting with parallel or opposed spins."]}, "run_times": {"relaxation_and_ground_state": ["The learned potential PET-MAD, first guess at the structure, which DFT may not use (24 atoms): 10 s on 4 vCPUs (Intel Xeon).", "r²SCAN single point, 12 runs: from 10 s (24 atoms, 96 k-points, spin-polarised, light settings) to 83 s (48 atoms, 48 k-points, spin-polarised, light settings) on 16 vCPUs, summing to 6.3 min.", "r²SCAN relaxation (24 atoms, 120 k-points, 4 steps): 32 s on 16 vCPUs (Intel Xeon).", "r²SCAN single point with band energies (24 atoms, 147 k-points, bands at 164 k-points): 51 s on 16 vCPUs (Intel Xeon).", "Together these used 2.1 vCPU-hours."]}}